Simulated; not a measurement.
{"formula": "DyPtSb", "space_group": "F-43m", "property": "surface energy and band edges", "of": {"face": "(1 1 0)", "termination": "DyPtSb, with DyPtSb at 2.32 Å beneath it as cut"}, "method": {"name": "r²SCAN on a slab, with HSE06 for the band edges that are marked so", "program": "our DFT code", "known_error": "In our tests on ten faces, ionisation energies were on average 0.4 eV off in HSE06 and 0.8 in r²SCAN, and up to 1.1 and 1.7 too low (MgO), and seven faces' affinities 0.3 and 0.4 eV off on average, and up to 0.9 and 1.2; the surface energy is untested."}, "notes": ["The band edges given are the crystal's own.", "The surface stress is rough: in our test on one face of a metal, it went from 0.8 to 1.9 N/m with the mesh and the thickness.", "The cut breaks 13.1 Dy–Sb (3.28 Å), 6.6 Dy–Pt (2.84 Å) and 6.6 Pt–Sb (2.84 Å) bonds per nm², for the two new faces together.", "The band edges leave out the 4f levels of Dy, which may really lie in the gap and set the ionisation energy or the affinity.", "The slab is bare and stoichiometric. A learned potential (PET-OMat) chose its cut and starting positions, from which r²SCAN relaxed it, with its middle held. A reconstruction may have been missed.", "The remaining notes are on the crystal's structure and ground state.", "Dy is calculated as trivalent, with its 4f electrons held in the core, so their moment and levels are left out. Its PAW file is pslibrary's, regenerated with an added f projector that was set by agreement with VASP.", "The ground state's band edges weren't searched for again with spin–orbit coupling, so its gap with that may be too wide. The ground state's two gaps alone don't show whether spin–orbit coupling has inverted the bands.", "With spin–orbit coupling a gap in r²SCAN is usually too narrow, unless the bands are inverted, so it needn't be nearer the real one than the gap without.", "The ground state's values with spin–orbit coupling are our DFT code's without it, plus the changes that VASP finds in r²SCAN, since our DFT code can't add it with our PAW files that hold 4f electrons in the core."], "caution": "Some of these results are doubtful; see the notes after them.", "values": {"surface_energy_J_per_m2": 1.27, "ionisation_energy_eV": 3.76, "electron_affinity_eV": 3.33, "ionisation_energy_hse06_eV": 3.79, "electron_affinity_hse06_eV": 3.02, "work_function_eV": 3.64, "gap_at_face_eV": 0.0, "tensile_surface_stress_averaged_over_directions_N_per_m": 1.3, "outer_atoms_move_out_from_slab_middle_A": {"Dy": -0.03, "Pt": -0.22, "Sb": 0.14}}, "structure": {"cell": {"a": 6.568}, "sites": [["Dy", "4a", 0, 0, 0], ["Pt", "4c", 0.25, 0.25, 0.25], ["Sb", "4b", 0.5, 0.5, 0.5]], "relaxed_in": "r²SCAN", "starting_structure": "a calculated one from the Materials Project", "slab": {"atoms": 30, "thickness_A": 23.2, "surface_cell": {"a": 4.64, "b": 6.57, "gamma": 90.0}}}, "ground_state": {"method": "r²SCAN", "program": "our DFT code", "energy_above_hull_meV_per_atom": 0, "magnetic_order_without_4f_moments": "none"}, "notes_on_the_results": {"notes": ["The face has states of its own at the Fermi level. Moments or a larger reconstruction could open a gap and lower the energy.", "HSE06 was run on a mesh that is coarse for a slab with no gap, so its band edges are less sure.", "The values leave out spin–orbit coupling, which takes the crystal's gap from 0.44 to 0.20 eV, and can move both band edges. If it inverts the bands, the real face may have states that cross the gap.", "The remaining notes are on the crystal's structure and ground state.", "Without spin–orbit coupling, a narrow gap in r²SCAN of a compound of Sb, Te, Hg or Tl can be too wide as well as too narrow."]}, "run_times": {"this_property": ["The learned potential PET-OMat, first guess at the structure, which DFT may not use (3 atoms): 8 s on 4 vCPUs (AMD EPYC).", "The learned potential PET-OMat, screening and relaxations of candidate slabs, 4 runs (at most 128 atoms): from 21 s (1 face) to 74 s (8 faces) on 16 vCPUs (AMD EPYC), summing to 2.7 min.", "Our DFT code, r²SCAN relaxation in a fixed cell, 17 runs (cell with vacuum): from 15 s (15 atoms, 25 k-points, 6 steps) to 4.2 min (66 atoms, 20 k-points, 4 steps) on 16 vCPUs (AMD EPYC), summing to 24 min.", "Our DFT code, r²SCAN single point, 22 runs: from 24 s (18 atoms, 144 k-points, cell with vacuum) to 7.3 min (66 atoms, 42 k-points, cell with vacuum) on 16 vCPUs (AMD EPYC), summing to 52 min.", "Our DFT code, r²SCAN single point, 16 runs: from 14 s (3 atoms, 441 k-points) to 91 s (3 atoms, 3,024 k-points) on 4 vCPUs (AMD EPYC), summing to 13 min.", "Our DFT code, r²SCAN single point with band energies, 4 runs (cell with vacuum): from 33 s (21 atoms, 49 k-points, bands at 28 k-points) to 6.4 min (66 atoms, 42 k-points, bands at 17 k-points) on 16 vCPUs (AMD EPYC), summing to 10 min.", "Our DFT code, r²SCAN single point with band energies, 2 runs (3 atoms, bands at 1 k-point): 5 s (6×6×6 k-mesh) and 5 s (7×7×7 k-mesh) on 4 vCPUs (AMD EPYC).", "Our DFT code, HSE06 single point, 5 runs: from 10 s (3 atoms, 6×6×6 k-mesh) to 84 min (30 atoms, 16 k-points, cell with vacuum) on 16 vCPUs (AMD EPYC), summing to 2.4 h.", "Our DFT code, HSE06 single point, 2 runs (48 atoms, 9 k-points, cell with vacuum): 56 to 73 min each on 32 vCPUs (AMD EPYC).", "Together these used 131 vCPU-hours.", "These runs were for 7 cuts of its faces together."]}}